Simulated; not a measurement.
{"formula": "MgMnGa2", "space_group": "P4/mmm", "property": "relaxed structure and formation energy", "method": {"name": "r²SCAN", "program": "dft", "known_error": "On magnetic metals in our tests, it missed measured formation enthalpies by 0.08 eV per atom and volumes by 2% on average. Its competing phases and elements may have used any of our builds. Put on one zero, their energies agreed within 0.13 meV per atom in nine of ten, but about one magnetic run in fifty ended in another state."}, "notes": ["A learned potential took the relaxation's first steps, and DFT finished it. No distortion of lower symmetry was looked for, except any that an order of spins or orbitals brings, so the crystal may be unstable against one.", "The hull is built from a list of measured and predicted phases of these elements, in the same method. Most of those were relaxed by a learned potential and then loosely by DFT, which in a few left the potential's cell as it was.", "In our tests the cohesive energies of 22 transition metals missed by 0.4 eV per atom on average, and a compound carries its elements' errors in proportion.", "The states at the Fermi level are averaged over about 0.1 eV.", "The formation energy is relative to hcp Mg, antiferromagnetic δ-Mn (lower in r²SCAN than its usual form) and α-Ga.", "Our list of phases has no other structure of this formula, so none was compared.", "r²SCAN can give a metal moments that are too large, or that the real one lacks, and can choose the wrong order."], "values": {"formation_energy_eV_per_atom": -0.161, "energy_above_hull_meV_per_atom": 51, "cohesive_energy_eV_per_atom": 2.82, "band_gap_eV": 0.0, "states_at_fermi_level_per_eV_per_atom": 0.27, "unenhanced_sommerfeld_coefficient_mJ_per_K2_per_mol_of_atoms": 0.63, "density_g_per_cm3": 5.61, "volume_Å3_per_atom": 16.2, "magnetic_order": "antiferromagnetic", "kind_of_order_is_decided_in_this_method": true, "net_moment_μB_per_formula_unit": 0.0, "dimensions_of_bonding": 3, "is_polar": false, "nearest_neighbours_Å": {"Mg–Ga": 2.82, "Mn–Ga": 2.82}, "neighbours": {"Mg": "8 Ga at 2.82 Å and 4 Mn at 2.89 Å [cuboctahedron]", "Mn": "8 Ga at 2.82 Å and 4 Mg at 2.89 Å [cuboctahedron]", "Ga": "4 Mg at 2.82 Å, 4 Mn at 2.82 Å and 4 Ga at 2.89 Å [cuboctahedron]"}, "shortest_distances_of_other_pairs_Å": {"Mg–Mg": 3.88, "Mn–Mn": 3.88}, "lowest_mixture_of_other_formulas": [{"formula": "Mg2MnGa3", "space_group": "Cmcm", "share_of_atoms": 0.75, "formation_energy_eV_per_atom": -0.204, "structure_is_from": "the Materials Project"}, {"formula": "MnGa", "space_group": "P4/mmm", "share_of_atoms": 0.25, "formation_energy_eV_per_atom": -0.236, "structure_is_from": "the Materials Project"}], "energy_above_that_mixture_meV_per_atom": 51}, "structure": {"cell": {"a": 4.087, "c": 3.878}, "sites": [["Mg", "1a", 0, 0, 0], ["Mn", "1c", 0.5, 0.5, 0], ["Ga", "2e", 0, 0.5, 0.5]], "relaxed_in": "r²SCAN", "before_relaxation": {"source": "a calculated one from the Alexandria database", "space_group": "P4/mmm", "cell": {"a": 4.031, "c": 3.984}, "sites": [["Mg", "1a", 0, 0, 0], ["Mn", "1c", 0.5, 0.5, 0], ["Ga", "2e", 0, 0.5, 0.5]]}}, "run_times": {"relaxation_and_ground_state": ["The learned potential PET-OMat, first guess at the structure, which DFT may not use (4 atoms): 8 s on 4 vCPUs (Intel Xeon).", "r²SCAN single point, 10 runs (spin-polarised): from 8 s (4 atoms, 128 k-points) to 20 s (8 atoms, 9×9×9 k-mesh) on 4 vCPUs (Intel Xeon), summing to 2.2 min.", "r²SCAN relaxation (4 atoms, 588 k-points, spin-polarised, 5 steps): 21 s on 4 vCPUs (Intel Xeon).", "r²SCAN relaxation, 2 runs (spin-polarised, 5 steps): 13 s (8 atoms, 7×7×7 k-mesh) and 14 s (4 atoms, 3,168 k-points) on 16 vCPUs (Intel Xeon).", "r²SCAN single point with band energies (8 atoms, 9×9×9 k-mesh, bands at 150 k-points, spin-polarised): 9 s on 16 vCPUs (AMD EPYC).", "Together these used 20 vCPU-minutes."]}}